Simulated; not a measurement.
{"formula": "Mg2SiS4", "space_group": "Pnma", "property": "point defect", "of": {"defect": "Mg vacancy", "site": ["Mg", "4c", 0.2312, 0.25, 0.4927]}, "method": {"name": "HSE06 supercell at one k-point, with the atoms held where r²SCAN left them after a search in PBEsol, and corrected for its size", "program": "VASP 6.6.1, with our DFT code for the band gap and the permittivities, and pydefect 0.10.1 for the correction", "known_error": "This sort of defect wasn't checked systematically, but donors' levels deeper than 0.1 eV were 0.3 eV from measured ones on average, and anion vacancies' 0.5 eV; it binds localised holes less deeply than our study in r²SCAN, by up to 2 eV in the widest gaps."}, "notes": ["At a charge of 0 or above, the vacancy's holes can bond the anions around it in many ways. So further starting structures brought those anions together, or moved one towards the empty site. The most promising new structures, if any, were also relaxed in r²SCAN, and count where it finds them clearly lower. A still lower one isn't ruled out.", "Only the nearest neighbours are listed, so longer bonds may be left out.", "The remaining notes are on the crystal's structure and ground state.", "The gap in r²SCAN is typically 20 to 30% too narrow, by our tests."], "caution": "Some of these results are doubtful; see the notes after them.", "structure": {"cell": {"a": 12.722, "b": 7.434, "c": 5.926}, "sites": [["Mg", "4a", 0, 0, 0], ["Mg", "4c", 0.2312, 0.25, 0.4927], ["Si", "4c", 0.4105, 0.25, 0.9059], ["S", "4c", 0.065, 0.25, 0.739], ["S", "4c", 0.4078, 0.25, 0.2611], ["S", "8d", 0.1661, 0.5242, 0.2533]], "relaxed_in": "r²SCAN", "starting_structure": "a calculated one from the Materials Project"}, "values": {"host_band_gap_eV": 4.03, "stable_charges": null, "transition_levels": [{"charges": "+2/0", "above_valence_band_eV": null, "below_conduction_band_eV": null}, {"charges": "0/-2", "above_valence_band_eV": 1.2, "below_conduction_band_eV": 2.82}]}, "ground_state": {"method": "r²SCAN", "program": "our DFT code", "energy_above_hull_meV_per_atom": 0, "magnetic_order": "none"}, "notes_on_the_results": {"notes": ["Charges from +4 to −2 were calculated, in a supercell of 56 atoms whose images lie 9.5 Å apart. There, at one mean-value k-point, away from Γ, VASP relaxed 55 defect structures with PBEsol, and then, with r²SCAN, the best at each charge that the defect held. A relaxation stops, often at its first step in the second functional, once it is predicted to gain under 4 meV more in the first or 8 meV in the second, and that gain is counted. One that runs out of steps may have up to 50 meV left. The size correction (after Kumagai and Oba) uses a static permittivity of 8.5 to 9.5 by axis. Of two sites it is on the one that is lowest at a charge of −2, by 0.26 eV in PBEsol. Its other charges were started only there, and on another site its levels may differ.", "VASP then ran HSE06 on five of the defect's structures and on the perfect cell, with the atoms held. Those are the states that were stable in r²SCAN or might become so, and the hybrid hasn't tested any other charge. The valence-band top is the perfect cell's highest level, moved by r²SCAN's step from its k-point to the true top, and the gap of 4.0 eV is HSE06's by our DFT code.", "As the Fermi level rises through the gap, the defect's charge seems to go from +2 to 0, then −2. (+2/0) isn't settled: at a charge of +1, its electron might trap itself in so polar a crystal, and no distortion that would trap it was calculated. Whatever that state's energy, the charges +2 and 0 cross 0.60 eV above the valence-band top and 3.43 eV below the conduction-band bottom. The charge of 0 may not be stable at all, since the state at a charge of +1 may lie lower. (0/−2) lies 1.20 eV above the valence-band top and 2.82 eV below the conduction-band bottom. It takes more than one electron at once (negative U), and there the charge −1 lies 0.23 eV higher.", "Counting from the valence-band top, the study from r²SCAN's energies, in the same gap, has (+2/0) unsettled at 0.62 eV; (0/−1) unsettled at 0.92 eV; (−1/−2) at 1.38 eV. That study's energy at a charge of −1 isn't plain r²SCAN's, whose self-interaction tends to spread a carrier. The trapped hole's energy is taken from its orbital, as calculated in the same structure without that carrier.", "At a charge of −2, its 6 nearest S (at first 2.57 to 2.63 Å away) move about 0.05 Å outwards. At a charge of 0, its 6 nearest S (at first 2.57 to 2.63 Å away) move by up to 0.2 Å outwards and 0.6 Å inwards, and two S have formed a bond of 2.09 Å. At a charge of +2, one S atom nearby moves 2.3 Å, into the empty site, and then has 2 S at 2.04 to 2.13 Å.", "With self-interaction taken out, the study in r²SCAN traps a hole 1.38 eV from the valence-band top, at a charge of −1. Methods can differ by half an eV or more on such a carrier, even on one structure.", "The study in r²SCAN has these doubts, which the hybrid hasn't tested. With the Fermi level at the valence-band top, Si on Mg's site and a distant vacancy of Si together cost 2.0 eV less, so there this vacancy may turn into such a pair.", "HSE06 often makes so wide a gap too narrow, by a few tenths of an eV or, in the widest, by over 2 eV, so levels may lie further from one edge or both than is given, and one just inside the true gap may be missed."]}, "run_times": {"this_property": ["Our DFT code, r²SCAN single point (28 atoms, 16 k-points): 14 s on 4 vCPUs (AMD EPYC).", "Our DFT code, HSE06 single point (28 atoms, 18 k-points): 57 s on 32 vCPUs (AMD EPYC).", "Our DFT code, r²SCAN single point with band energies (28 atoms, 40 k-points, bands at 4 k-points): 11 s on 16 vCPUs (AMD EPYC).", "Our DFT code, r²SCAN DFPT Γ-point phonons, permittivity and Born charges with their ground state (28 atoms, 16 k-points, further k-points of its own for the field's response): 87 s on 16 vCPUs (AMD EPYC).", "pydefect, finite-size charge corrections, 61 runs: 2 to 4 s each on 4 vCPUs, summing to 2.4 min.", "Its runs, timed or not, include those on the perfect crystal, and the semilocal search for the defect's structures."]}}